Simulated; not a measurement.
{"material": "amorphous SiO₂/largely crystalline HfO₂ with an oxide layer of 75% Zr and 25% Pr", "family": "dipole layers between amorphous silica and largely crystalline hafnia", "design": {"dopant": "Pr", "codopant": "Zr", "share": 75}, "added_cations_1e14_per_cm2": {"Pr": 1.81, "Zr": 5.44}, "method": "Learned potentials made this structure. NEP89 quenched the two films, and PET-MAD relaxed them, and then, with every mass set to 25 u, melted the middle of the stack at 5000 K, held it at 3200 K for 4.5 ps, cooled it to 1400 K in 9 ps and then to 100 K, and relaxed it. r²SCAN in our DFT code at 500 eV (PAW, Γ point, dipole correction) then relaxed it for up to 12 steps, towards 0.12 eV/Å. Atoms tagged 0 stayed where the potentials put them, and those tagged 2 moved as one body. The undoped stacks' and crystalline oxides' values were calculated beforehand in our DFT code, with the same PAW files. A threshold shift is the vacuum step of a blank, which is the same stack with a layer of HfO₂, less this stack's. The learned potential is poor for open 4f shells, so it melted La in place of Pr, and only the DFT relaxation tells the two apart. There Pr is trivalent, with its 4f electrons held in the core, so their levels are left out of the gap.", "check_against_measurements": "This method missed its check: for six elements, differences between mean shifts were 0.32 V off, where 0.25 was allowed and predicting no change gives 0.44. That supports a large change's direction, and not its size. The other quantities are unchecked. No measured shift was compared for Pr. No measured shift was compared for Zr.", "limits": "There is no silicon channel, gate metal or fixed charge, and the layer was put at the interface by hand. The potentials have no explicit long-range electrostatics. PET-MAD's energies favour large dipoles more than r²SCAN's do, so it probably exaggerates differences between layers. The slab's free faces can set its gap. The melt's height is fixed by an assumed volume for each oxide, which the added thickness mostly repeats.", "note": "This is one small glass. Its step scatters from glass to glass by 0.6 to 1.2 V, depending on the layer, so only the mean of many is a prediction. A state's shares are as our DFT code divides it among the atoms, and another division would give other shares.", "caution": "Some of these results are doubtful; see the notes after them.", "zero_of_the_shifts": "The blank only adds HfO₂ to HfO₂, which should shift nothing, yet its vacuum step lies 0.26 ± 0.05 V from that of the stack with no layer, for an unknown cause. So the zero of these shifts is unsure by about that much, and those from the blank were mostly more negative than the measured ones.", "threshold_shift_of_all_cells_V": {"mean": -0.261, "standard_error": 0.068, "cells": 128, "mean_from_the_stack_with_no_layer": 0.004}, "r2SCAN": {"vacuum_step_hafnia_less_silica_eV": -1.878, "slab_gap_eV": 3.393, "highest_filled_state_shares": {"O": 0.95, "Si": 0.0, "Hf": 0.03, "Pr": 0.01, "Zr": 0.01}, "lowest_empty_state_shares": {"O": 0.47, "Si": 0.0, "Hf": 0.52, "Pr": 0.0, "Zr": 0.01}, "threshold_shift_V": 0.203, "largest_force_left_eV_per_angstrom": 1.233, "dopants": {"Pr": {"effective_coordination_number": 6.6, "oxygen_bond_angstrom": 2.504, "share_of_its_oxygens_on_Si": 0.33, "share_of_its_oxygens_on_Hf": 0.5}, "Zr": {"effective_coordination_number": 5.42, "oxygen_bond_angstrom": 2.104, "share_of_its_oxygens_on_Si": 0.6, "share_of_its_oxygens_on_Hf": 0.43}}, "Si_O_Si_bridges": 39, "oxygens_on_one_Si": 18, "O_O_bonds": 0}, "structure_from_the_learned_potentials": {"cell_angstrom": [10.5, 10.5, 30.0], "elements": "O O O Si O O O Si Si Si O O O O Si O O O O O O O O O O Si Si O O O Si Si O Si O O Si O O O Si Si Si O Si O O Si O O O O O O O O Si O Si O O Si Si O Si O Si Si O Si O O O Hf O O Hf O O Hf O O O Hf O O Hf Hf Hf O O Hf Hf O O O Hf Hf O O O O O O O Hf O Hf Hf Hf O O O O O O O Hf O O Hf O O Hf O Hf O O O Hf Hf O Hf O O O O O O O O Hf Hf O Pr Zr O O Zr Zr O O O Pr Zr Zr O O O O O O Zr O O O O", "tags": "10011101101011011000001010011010111000100000101001110010001011000011011122122111111212222111221121222212211112121222111122112111111121211222212111111111111111111111111", "positions_angstrom": [[5.393, 9.858, 12.062], [8.244, 7.063, 5.441], [1.873, 1.411, 7.26], [1.39, 2.785, 12.014], [3.813, 6.235, 12.508], [2.277, 6.236, 10.456], [1.326, 9.439, 7.529], [7.331, 6.268, 11.183], [9.938, 2.697, 9.87], [7.905, 9.722, 8.736], [4.837, 0.807, 14.762], [9.821, 8.393, 6.719], [8.397, 7.763, 15.394], [2.049, 4.242, 12.456], [4.308, 3.884, 6.649], [2.778, 9.343, 12.524], [3.739, 4.137, 10.684], [9.495, 9.501, 9.066], [7.973, 9.884, 5.526], [5.726, 4.216, 5.926], [7.394, 2.097, 5.793], [3.8, 10.243, 7.754], [0.395, 10.481, 11.876], [7.485, 3.846, 7.842], [7.493, 6.031, 9.584], [7.238, 3.66, 6.23], [0.405, 1.994, 7.009], [0.32, 2.438, 13.13], [5.898, 2.954, 10.318], [1.698, 5.361, 7.996], [9.479, 5.725, 18.296], [2.68, 9.256, 8.377], [0.922, 2.968, 10.494], [1.906, 10.292, 11.509], [9.152, 1.626, 10.706], [7.784, 0.582, 7.855], [1.443, 4.853, 6.466], [3.001, 4.612, 5.955], [9.719, 4.627, 14.93], [8.394, 4.509, 5.451], [8.338, 4.94, 8.7], [3.43, 1.327, 7.65], [1.965, 6.646, 8.935], [0.536, 7.417, 8.992], [6.866, 9.406, 11.574], [4.382, 4.26, 8.253], [9.242, 4.16, 9.768], [0.031, 8.687, 8.122], [7.431, 8.528, 7.698], [2.36, 9.795, 9.965], [1.233, 0.463, 18.702], [8.702, 6.253, 12.008], [0.649, 3.451, 6.373], [0.347, 5.81, 5.662], [6.989, 9.776, 10.016], [4.195, 2.248, 6.562], [9.213, 5.822, 5.977], [9.158, 5.789, 7.604], [1.418, 6.979, 17.034], [9.852, 1.128, 6.129], [2.391, 6.228, 16.031], [9.915, 8.48, 15.182], [8.248, 0.815, 6.302], [3.086, 7.684, 8.316], [8.273, 8.459, 6.282], [10.147, 2.132, 8.405], [2.965, 5.245, 11.53], [4.502, 3.294, 9.564], [3.798, 1.894, 9.122], [6.385, 3.455, 11.819], [7.127, 10.108, 16.016], [6.385, 5.094, 11.746], [9.194, 0.912, 22.283], [5.27, 9.748, 22.984], [4.897, 9.382, 16.964], [3.996, 2.606, 24.182], [5.47, 6.069, 22.671], [8.943, 9.692, 20.293], [9.462, 7.69, 21.816], [6.436, 8.212, 16.072], [1.67, 6.15, 20.833], [7.03, 8.183, 18.325], [7.661, 2.722, 12.346], [2.89, 7.631, 23.928], [3.421, 4.846, 18.924], [1.102, 4.282, 22.489], [5.364, 2.535, 22.641], [7.824, 0.869, 23.82], [0.432, 6.278, 22.471], [5.192, 3.276, 12.963], [10.479, 7.463, 14.093], [7.168, 0.738, 20.23], [2.65, 4.284, 23.791], [3.451, 9.586, 24.376], [8.935, 3.784, 22.011], [1.452, 3.209, 18.402], [0.031, 2.48, 22.748], [10.362, 2.034, 18.803], [6.069, 8.017, 23.473], [6.918, 5.856, 24.169], [3.856, 4.189, 22.146], [6.384, 4.254, 22.264], [0.353, 8.232, 16.575], [8.784, 9.39, 23.782], [1.195, 8.226, 23.018], [5.165, 5.362, 18.23], [9.752, 2.64, 16.92], [5.494, 0.886, 16.638], [7.707, 3.895, 20.381], [8.045, 7.49, 23.343], [5.862, 0.468, 18.798], [9.192, 2.538, 24.301], [0.974, 9.064, 20.568], [1.519, 2.614, 24.354], [1.62, 6.04, 24.232], [1.174, 0.623, 22.813], [9.455, 7.279, 18.912], [5.232, 8.951, 18.878], [6.668, 5.31, 19.506], [3.782, 1.574, 17.369], [10.281, 9.719, 22.22], [3.923, 7.659, 22.27], [0.426, 5.74, 17.512], [3.102, 1.047, 19.078], [6.207, 10.426, 24.559], [2.171, 3.986, 20.193], [7.174, 6.745, 21.629], [9.477, 4.693, 19.529], [3.34, 2.442, 20.352], [2.696, 7.818, 20.307], [8.718, 0.844, 16.12], [3.553, 9.696, 19.811], [7.956, 4.182, 23.667], [8.467, 2.148, 19.579], [6.487, 0.807, 22.255], [4.454, 7.208, 19.537], [9.834, 10.059, 14.972], [6.717, 2.621, 24.15], [9.348, 5.915, 23.679], [3.873, 0.809, 22.306], [4.075, 5.897, 24.19], [7.899, 7.913, 20.14], [2.749, 1.005, 23.952], [6.22, 2.494, 20.598], [4.726, 5.304, 14.841], [8.924, 6.128, 13.979], [5.671, 4.182, 16.665], [6.547, 7.71, 11.567], [4.413, 8.249, 12.69], [7.885, 3.818, 15.909], [5.28, 6.745, 16.814], [7.146, 5.246, 14.611], [7.133, 2.071, 16.787], [1.164, 3.85, 15.98], [3.894, 1.977, 13.615], [9.142, 1.221, 12.655], [8.03, 9.965, 12.486], [9.441, 0.158, 17.931], [0.545, 2.496, 20.712], [3.146, 3.263, 14.841], [5.321, 7.86, 14.389], [2.534, 1.479, 11.984], [0.074, 9.212, 18.738], [1.861, 7.807, 18.392], [8.562, 2.069, 14.595], [6.352, 9.241, 20.762], [8.344, 5.292, 17.252]]}, "structure_after_r2SCAN": {"cell_angstrom": [10.5, 10.5, 30.0], "elements": "O O O Si O O O Si Si Si O O O O Si O O O O O O O O O O Si Si O O O Si Si O Si O O Si O O O Si Si Si O Si O O Si O O O O O O O O Si O Si O O Si Si O Si O Si Si O Si O O O Hf O O Hf O O Hf O O O Hf O O Hf Hf Hf O O Hf Hf O O O Hf Hf O O O O O O O Hf O Hf Hf Hf O O O O O O O Hf O O Hf O O Hf O Hf O O O Hf Hf O Hf O O O O O O O O Hf Hf O Pr Zr O O Zr Zr O O O Pr Zr Zr O O O O O O Zr O O O O", "tags": "10011101101011011000001010011010111000100000101001110010001011000011011122122111111212222111221121222212211112121222111122112111111121211222212111111111111111111111111", "positions_angstrom": [[5.468, 9.74, 12.117], [8.244, 7.063, 5.441], [1.873, 1.411, 7.26], [1.575, 2.577, 12.016], [3.643, 6.236, 12.523], [2.187, 6.118, 10.435], [1.326, 9.439, 7.529], [7.126, 6.054, 11.244], [9.896, 2.678, 9.875], [7.905, 9.722, 8.736], [4.748, -0.796, 14.456], [9.821, 8.393, 6.719], [8.638, 6.258, 15.288], [2.212, 4.022, 12.483], [4.308, 3.884, 6.649], [2.977, 9.493, 12.578], [3.835, 4.146, 10.692], [9.495, 9.501, 9.066], [7.973, 9.884, 5.526], [5.726, 4.216, 5.926], [7.394, 2.097, 5.793], [3.8, 10.243, 7.754], [0.471, 10.247, 11.787], [7.485, 3.846, 7.842], [7.342, 5.862, 9.632], [7.238, 3.66, 6.23], [0.405, 1.994, 7.009], [0.507, 2.093, 13.111], [5.968, 2.849, 10.338], [1.698, 5.361, 7.996], [9.518, 4.024, 18.127], [2.68, 9.256, 8.377], [0.846, 2.85, 10.602], [2.018, 10.198, 11.449], [8.989, 1.613, 10.64], [7.784, 0.582, 7.855], [1.443, 4.853, 6.466], [3.001, 4.612, 5.955], [9.435, 3.281, 14.915], [8.394, 4.509, 5.451], [8.338, 4.94, 8.7], [3.43, 1.327, 7.65], [1.965, 6.646, 8.935], [0.536, 7.417, 8.992], [6.827, 9.176, 11.451], [4.382, 4.26, 8.253], [9.288, 4.172, 9.746], [0.031, 8.687, 8.122], [7.431, 8.528, 7.698], [2.407, 9.694, 9.951], [1.257, -1.294, 18.406], [8.473, 6.032, 12.051], [0.649, 3.451, 6.373], [0.347, 5.81, 5.662], [6.859, 9.661, 9.925], [4.195, 2.248, 6.562], [9.213, 5.822, 5.977], [9.158, 5.789, 7.604], [1.443, 5.293, 16.846], [9.852, 1.128, 6.129], [2.413, 4.556, 15.826], [10.118, 6.911, 14.964], [8.248, 0.815, 6.302], [3.086, 7.684, 8.316], [8.273, 8.459, 6.282], [10.147, 2.132, 8.405], [2.934, 5.192, 11.521], [4.568, 3.274, 9.568], [3.798, 1.894, 9.122], [6.439, 3.246, 11.887], [7.249, 8.497, 15.77], [6.148, 4.885, 11.877], [9.242, -0.901, 22.03], [5.319, 7.936, 22.73], [4.992, 7.761, 16.704], [4.045, 0.793, 23.928], [5.518, 4.256, 22.418], [8.985, 7.931, 20.019], [9.501, 5.904, 21.559], [6.679, 6.484, 15.9], [1.758, 4.396, 20.62], [7.069, 6.41, 18.084], [7.95, 3.078, 12.532], [2.938, 5.819, 23.674], [3.423, 3.119, 18.678], [1.15, 2.469, 22.235], [5.412, 0.723, 22.388], [7.872, -0.944, 23.566], [0.48, 4.465, 22.218], [5.391, 2.451, 12.906], [10.584, 5.84, 13.876], [7.279, -1.02, 19.969], [2.698, 2.472, 23.537], [3.499, 7.774, 24.123], [8.964, 1.953, 21.761], [1.522, 1.46, 18.207], [0.08, 0.667, 22.495], [10.434, 0.287, 18.526], [6.117, 6.204, 23.219], [6.967, 4.044, 23.915], [3.904, 2.376, 21.892], [6.432, 2.442, 22.011], [0.52, 6.616, 16.367], [8.832, 7.577, 23.528], [1.244, 6.414, 22.765], [5.086, 3.78, 17.994], [9.997, 0.848, 16.605], [5.573, -0.806, 16.356], [7.722, 2.153, 20.123], [8.093, 5.678, 23.089], [6.068, -1.292, 18.49], [9.241, 0.726, 24.047], [1.002, 7.347, 20.313], [1.567, 0.802, 24.1], [1.668, 4.228, 23.979], [1.222, -1.19, 22.559], [9.481, 5.592, 18.649], [5.253, 7.237, 18.572], [6.554, 3.489, 19.274], [3.928, -0.081, 17.165], [10.329, 7.906, 21.966], [3.972, 5.846, 22.016], [0.408, 4.055, 17.246], [3.111, -0.65, 18.79], [6.256, 8.613, 24.305], [2.218, 2.216, 19.973], [7.225, 4.928, 21.366], [9.547, 3.066, 19.418], [3.402, 0.68, 20.111], [2.728, 6.112, 20.097], [8.794, -0.684, 15.776], [3.597, 7.991, 19.516], [8.004, 2.37, 23.413], [8.522, 0.453, 19.279], [6.535, -1.005, 22.001], [4.48, 5.492, 19.3], [10.024, 8.501, 14.806], [6.766, 0.809, 23.896], [9.397, 4.102, 23.425], [3.922, -1.003, 22.052], [4.123, 4.084, 23.937], [7.911, 6.159, 19.908], [2.797, -0.808, 23.698], [6.297, 0.693, 20.365], [4.488, 4.172, 14.607], [8.79, 4.721, 13.7], [5.603, 2.746, 16.253], [6.342, 7.537, 11.531], [4.585, 8.026, 13.068], [7.625, 2.483, 15.668], [5.139, 5.275, 16.645], [6.978, 4.484, 14.754], [7.13, 0.55, 16.389], [1.042, 2.332, 15.593], [4.169, 0.74, 13.266], [9.328, 0.779, 12.428], [8.16, 9.62, 12.174], [9.412, -1.536, 17.617], [0.592, 0.687, 20.467], [3.169, 1.863, 14.456], [5.546, 6.852, 14.284], [2.63, 1.282, 11.725], [0.062, 7.528, 18.467], [1.9, 6.029, 18.219], [8.602, 0.808, 14.314], [6.395, 7.466, 20.508], [8.275, 3.52, 17.238]]}, "notes_on_the_results": {"known_limit": "Where our DFT code holds a lanthanide's 4f shell in the core, it uses pslibrary's PAW files with an added f projector. That projector was set by agreement with VASP, so a repeat in VASP isn't wholly independent. "}, "run_times": ["melt and quench of 2 cells with the learned potential PET-MAD, 64 runs (167 atoms): 2,138 to 7,939 s each on 4 vCPUs (AMD EPYC, Intel Xeon).", "r²SCAN relaxation in our DFT code, 128 runs (167 atoms): 136 to 1,283 s each on 16 vCPUs (AMD EPYC, Intel Xeon).", "HSE06 single point in our DFT code, 4 runs (167 atoms): 531 to 1,352 s each on 16 vCPUs (AMD EPYC, Intel Xeon)."]}